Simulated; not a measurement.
{"formula": "KBr2F11", "space_group": "I4/mcm", "property": "spin–orbit splittings at the band edges", "method": {"name": "r²SCAN with spin–orbit coupling", "program": "dft", "known_error": "In our tests on 11 semiconductors with no atom heavier than tellurium, r²SCAN's split-off energies were typically 5% under the measured ones (in Carrier and Wei, arXiv:cond-mat/0403409), while its gaps are usually too narrow, and its spin splittings have had only one test against measurement (Sakano et al., arXiv:1205.3005)."}, "notes": ["The bands, and so the gap, were made self-consistent with spin–orbit coupling, with no atom moved.", "The crystal has an inversion, which with time reversal keeps every level twofold, so no band's spins are split.", "Coordinates of k are in the reciprocal axes of the conventional cell.", "The remaining notes are on the crystal's structure and ground state.", "The gap of a halide in r²SCAN is typically 25 to 35% too narrow, by our tests."], "structure": {"cell": {"a": 9.53, "c": 10.831}, "sites": [["K", "4a", 0, 0, 0.25], ["Br", "8h", 0.1621, 0.6621, 0], ["F", "4d", 0, 0.5, 0], ["F", "8h", 0.2917, 0.7917, 0], ["F", "32m", 0.0747, 0.2323, 0.3801]], "relaxed_in": "r²SCAN", "starting_structure": "a calculated one from the Alexandria database"}, "values": {"r²SCAN_gap_without_the_coupling_eV": 3.54, "r²SCAN_gap_with_the_coupling_eV": 3.51, "valence_top_at": "zone-boundary point k = (0.5, 0.5, 0)", "conduction_bottom_at": "zone-boundary point k = (0, 0, 1)", "valence_spin_splitting_meV": 0, "valence_spin_splitting_coefficient_α_eV_Å": 0, "conduction_spin_splitting_meV": 0, "conduction_spin_splitting_coefficient_α_eV_Å": 0}, "ground_state": {"method": "r²SCAN", "program": "dft", "energy_above_hull_meV_per_atom": 11, "magnetic_order": "none"}, "notes_on_the_results": {"notes": ["Without the coupling, neither edge is a threefold level that lies clear of the other bands, so no split-off energy is given."]}, "run_times": {"this_property": ["r²SCAN+SOC single point with band energies (28 atoms, 3×3×3 k-mesh, with a search for the band edges over many further k-points): 25 s on 16 vCPUs (Intel Xeon)."]}}